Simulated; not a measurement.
{"formula": "Y4Ge2C", "space_group": "Cmce", "property": "relaxed structure and formation energy", "method": {"name": "r²SCAN", "program": "dft", "known_error": "On alloys and other crystals with few anions or none in our tests, it missed measured formation enthalpies by 0.05 eV per atom and volumes by 1.5% on average. Its competing phases and elements may have used any of our builds. Put on one zero, their energies agreed within 0.13 meV per atom in nine of ten, but about one magnetic run in fifty ended in another state."}, "notes": ["A learned potential took the relaxation's first steps, and DFT finished it. No distortion of lower symmetry was looked for, except any that an order of spins or orbitals brings, so the crystal may be unstable against one.", "The hull is built from a list of measured and predicted phases of these elements, in the same method. Most of those were relaxed by a learned potential and then loosely by DFT, which in a few left the potential's cell as it was.", "In our tests the cohesive energies of 22 transition metals missed by 0.4 eV per atom on average, and a compound carries its elements' errors in proportion.", "A label such as Y1 counts that element's sites, in the structure's order.", "The formation energy is relative to hcp Y (ferromagnetic in r²SCAN, unlike the real metal; the moments lower that metal by about 40 meV per Y atom), diamond Ge and graphite.", "Our list of phases has no other structure of this formula, so none was compared."], "caution": "Some of these results are doubtful; see the notes after them.", "values": {"formation_energy_eV_per_atom": -0.808, "energy_above_hull_meV_per_atom": 31, "cohesive_energy_eV_per_atom": 5.36, "band_gap_eV": 0.0, "states_at_fermi_level_per_eV_per_atom": 0.05, "unenhanced_sommerfeld_coefficient_mJ_per_K2_per_mol_of_atoms": 0.13, "density_g_per_cm3": 5.09, "volume_Å3_per_atom": 23.89, "magnetic_order": "none", "dimensions_of_bonding": 3, "is_polar": false, "nearest_neighbours_Å": {"Y–C": 2.37, "Y–Ge": 2.94}, "neighbours": {"Y1": "2 C at 2.37 Å (171° apart), 4 Ge (2 at 3.08 and 2 at 3.18 Å) and 8 Y at 3.29 to 3.51 Å", "Y2": "1 C at 2.55 Å, 4 Ge (1 at 2.94, 1 at 2.97 and 2 at 3.33 Å) and 4 Y (2 at 3.46 and 2 at 3.51 Å) [1 more Ge at 3.90 Å]", "Ge": "8 Y at 2.94 to 3.33 Å [1 more Y at 3.90 Å]", "C": "6 Y (4 at 2.37 and 2 at 2.55 Å) [CY₆ octahedron]"}, "lowest_mixture_of_other_formulas": [{"formula": "Y15Ge9C", "space_group": "P6_3mc", "share_of_atoms": 0.794, "formation_energy_eV_per_atom": -0.936, "structure_is_by_analogy": true}, {"formula": "Y3C4", "space_group": "P4/mnc", "share_of_atoms": 0.178, "formation_energy_eV_per_atom": -0.475, "structure_is_from": "the Materials Project"}, {"formula": "Y2C", "space_group": "R-3m", "share_of_atoms": 0.029, "formation_energy_eV_per_atom": -0.418, "structure_is_from": "the Materials Project"}], "energy_above_that_mixture_meV_per_atom": 31}, "structure": {"cell": {"a": 6.584, "b": 14.948, "c": 6.798}, "sites": [["Y", "8e", 0.25, 0.0128, 0.25], ["Y", "8f", 0, 0.1691, 0.9512], ["Ge", "8f", 0, 0.1366, 0.5198], ["C", "4a", 0, 0, 0]], "relaxed_in": "r²SCAN", "before_relaxation": {"source": "a calculated one from the Alexandria database", "space_group": "Cmce", "cell": {"a": 6.612, "b": 15.018, "c": 6.796}, "sites": [["Y", "8e", 0.25, 0.012, 0.25], ["Y", "8f", 0, 0.169, 0.9551], ["Ge", "8f", 0, 0.1363, 0.5187], ["C", "4a", 0, 0, 0]]}}, "notes_on_the_results": {"notes": ["The states at the Fermi level are averaged over about 0.1 eV. Its bands overlap so little that this average may be what gives it most of them, so they and the Sommerfeld coefficient are only rough.", "No lower state came from starting with parallel spins.", "It has no gap, as the valence and conduction bands overlap, by at least 0.19 eV.", "Its bands, in r²SCAN, touch or overlap only slightly, and that functional can close a real gap."]}, "run_times": {"relaxation_and_ground_state": ["The learned potential PET-MAD, first guess at the structure, which DFT may not use (14 atoms): 14 s on 4 vCPUs (AMD EPYC).", "r²SCAN single point, 2 runs (14 atoms): 14 s (36 k-points, spin-polarised) and 15 s (120 k-points, light settings) on 4 vCPUs (AMD EPYC).", "r²SCAN single point, 3 runs (14 atoms): from 9 s to 17 s (both of those: 120 k-points, spin-polarised, light settings) on 16 vCPUs (AMD EPYC), summing to 38 s.", "r²SCAN relaxation (14 atoms, 120 k-points, 5 steps): 12 s on 16 vCPUs (AMD EPYC).", "r²SCAN single point with band energies, 4 runs (14 atoms, 144 k-points): from 12 s (bands at 35 k-points) to 26 s (bands at 419 k-points) on 16 vCPUs (AMD EPYC), summing to 67 s.", "Together these used 34 vCPU-minutes."]}}